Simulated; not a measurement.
{"formula": "SrZn2Bi2", "space_group": "I4/mmm", "property": "orbital make-up of the electronic states", "method": {"name": "r²SCAN+rVV10, with Löwdin's projections of the states", "program": "our DFT code", "known_error": "In our tests on 61 crystals, our DFT code and VASP agreed within 0.05 eV on a centre and 1 point on a share nine times in ten, but another choice of orbitals often changes a share by 10 to 60% of itself, and typically moves a centre by 0.1 eV, or by 0.3 for an early metal's d and 0.7 for a metal's p."}, "notes": ["Our DFT code projects the states on free atoms' orbitals, made orthogonal by Löwdin's method, and our own script averages over energy, so counts and shares are approximate.", "A shell's centre is the mean energy of the middle 80% of its filled states, over all its element's atoms, and its marks are the means around their 10% and 90% points. Its count includes its share of the bonds, so a formally empty shell has one too.", "In our tests against measurement (in arXiv:1505.05245 and arXiv:2007.11150), r²SCAN put the d states of Zn and Cd 1.6 to 3.2 eV too high.", "Energies are from the Fermi level, and states are counted down to −17 eV. A shell may have gaps between its marks, so its centre is a mean and needn't be a level. Weight in a distant band can pull a mark far out, and the centre too.", "Densities of states are of both spins, and are converged to about 5%, except beside narrow peaks and in dips. Those at the Fermi level are averaged over about 0.1 eV, so beside a steep edge they take in its tail.", "The rest of the states lies in shells that aren't named, such as most elements' outer s, or in no orbital, as between the atoms. Most metals' empty p shells aren't projected on, so their neighbours' counts and shares take in part of that weight.", "The empty d shell of Sr is projected on for the shares, and not for the counts.", "The d shell of Sr is wide enough to take in part of the neighbours' states, so its weight at the Fermi level can be too high.", "These states are calculated without spin–orbit coupling, which would split Bi 6p."], "caution": "The crystal's structure or ground state is in some doubt; see the notes after the results.", "structure": {"cell": {"a": 5.006, "c": 10.718}, "sites": [["Sr", "2a", 0, 0, 0], ["Zn", "4e", 0, 0, 0.3892], ["Bi", "4d", 0, 0.5, 0.25]], "relaxed_in": "r²SCAN+rVV10", "starting_structure": "a calculated one from the Alexandria database"}, "values": {"filled_shells": {"Zn 3d": {"electrons_per_atom": 10.0, "centre_eV": -7.67, "lower_mark_eV": -8.0, "upper_mark_eV": -7.3}, "Bi 6s": {"electrons_per_atom": 1.9, "centre_eV": -11.2, "lower_mark_eV": -12.6, "upper_mark_eV": -6.0}, "Bi 6p": {"electrons_per_atom": 4.1, "centre_eV": -2.94, "lower_mark_eV": -6.2, "upper_mark_eV": -0.8}}, "states_at_the_fermi_level_per_eV_per_atom": 0.24, "mean_states_per_eV_per_atom_in_ranges_from_the_fermi_level": {"−1.5 to 0 eV": 0.36, "−0.3 to 0 eV": 0.31, "0 to 0.3 eV": 0.21, "0 to 1.5 eV": 0.37}, "shares_at_the_fermi_level_percent": {"Bi 6p": 57, "Sr 4d": 13, "Bi 6s": 4, "Zn 3d": 1, "the rest": 25}, "states_at_the_fermi_level_per_eV_per_atom_of_its_element": {"Sr 4d": 0.16, "Zn 3d": 0.005, "Bi 6s": 0.026, "Bi 6p": 0.34}}, "ground_state": {"method": "r²SCAN+rVV10", "program": "our DFT code", "energy_above_hull_meV_per_atom": 117, "magnetic_order": "none"}, "notes_on_the_results": {"notes": ["Within 1.5 eV of the Fermi level the density of states, per eV and atom and averaged over about 0.1 eV, is highest (0.83) at the upper end of that range. Within 1.5 eV of the Fermi level it is lowest (0.21) at +0.15 eV.", "The remaining notes are on the crystal's structure and ground state.", "Another structure of this formula, one built by analogy with a form of SrZn₂Sb₂, in space group P-3m1, lies 60 meV per atom below the crystal."]}, "run_times": {"this_property": ["Our DFT code, r²SCAN+rVV10 single point with density of states, 2 runs (5 atoms, 8×8×8 k-mesh, 15×15×15 k-mesh for the density of states): 7 to 20 s each on 16 vCPUs.", "Of these, the runs added for the analysis of the shells (methods run: r²SCAN+rVV10) used 5.3 vCPU-minutes.", "Of these, the runs added for the analysis of the Fermi level (methods run: r²SCAN+rVV10) used 1.9 vCPU-minutes.", "A calculation may also rest on runs that weren't added for it."]}}